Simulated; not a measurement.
{"formula": "SrMg2Al2N4", "space_group": "Cm", "property": "second-order optical susceptibility", "method": {"name": "r²SCAN perturbation theory to third order, for the electrons at low frequency with the ions held", "program": "The DFT code, with our own scripts for the figures over directions", "known_error": "In our tests on 17 crystals with gaps over 1.5 eV in r²SCAN, a main entry was typically 15% from the one measured with infrared light and at worst 3 times it, in NaNO₂, and small entries were far rougher."}, "notes": ["The response has local fields but no excitons, and keeps r²SCAN's own gap, which is about 3.2 eV on its k-mesh, though a mesh can miss the band edges.", "d is half of χ⁽²⁾, in Voigt's notation with x along a, y along b and z normal to both. Symmetry, and Kleinman's at low frequency, gives the entries that aren't listed, and all change sign in the inverted crystal.", "A powder's d is Kurtz and Perry's root mean square over orientations, which ignores phase matching. The largest d is a size, without its sign.", "Miller's ratio is the powder's d over the cube of the mean linear susceptibility.", "The remaining notes are on the crystal's structure and ground state.", "The gap in r²SCAN is typically 20 to 30% too narrow, by our tests."], "caution": "The crystal's structure or ground state is in some doubt; see the notes after the results.", "structure": {"cell": {"a": 11.489, "b": 3.316, "c": 8.168, "beta": 134.59}, "sites": [["Sr", "2a", 0, 0, 0], ["Mg", "2a", 0.1788, 0, 0.5511], ["Mg", "2a", 0.6438, 0, 0.8252], ["Al", "2a", 0.3765, 0, 0.1855], ["Al", "2a", 0.8151, 0, 0.4577], ["N", "2a", 0.2653, 0, 0.871], ["N", "2a", 0.4005, 0, 0.6285], ["N", "2a", 0.5988, 0, 0.347], ["N", "2a", 0.7996, 0, 0.2108]], "relaxed_in": "r²SCAN", "starting_structure": "a calculated one, made by putting other elements into a structure from the Materials Project or the Crystallography Open Database and relaxing it with the learned potential PET-OMat"}, "values": {"powder_d_pm_per_V": 4.18, "largest_d_with_pump_and_harmonic_polarised_alike_pm_per_V": 7.18, "light_polarised_for_that_d": "at θ = 48° from z and φ = 180° from x", "d_pm_per_V": {"d12": -5.33, "d11": 3.28, "d13": 3.21, "d31": -2.08, "d33": -1.09, "d32": 0.03}, "refractive_indices_for_light_polarised": {"along b": 2.159, "at θ = 34° from z and φ = 180° from x": 2.206, "at θ = 56° from z and φ = 0° from x": 2.223}, "miller_ratio_pm_per_V": 0.075}, "ground_state": {"method": "r²SCAN", "program": "dft", "energy_above_hull_meV_per_atom": 14, "magnetic_order": "none"}, "notes_on_the_results": {"notes": ["The remaining notes are on the crystal's structure and ground state.", "The crystal lies 14 meV per atom above another structure of this formula, one from our own calculations in space group P4/m."]}, "run_times": {"this_property": ["r²SCAN DFPT Raman tensors and χ⁽²⁾ with their ground state (9 atoms, 50 k-points, 324-point k-mesh for the density and further k-points of its own for the field's response): 56 s on 16 vCPUs (AMD EPYC)."]}}